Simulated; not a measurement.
{"formula": "Sc4NiZnGa2", "space_group": "R-3m", "property": "optical response and colour of a metal", "method": {"name": "r²SCAN", "program": "dft", "known_error": "In our tests on 21 metals, its reflectance near 633 nm missed the measured one by 4 percentage points in the median, but by 19 to 28 in copper, TiN and AuAl₂, and in an earlier test by 38 in VN."}, "notes": ["The spectrum is that of independent particles, without local fields or spin–orbit coupling. The free electrons' damping isn't calculated, but taken as 0.1 eV. The transitions between bands are smeared by 0.1 eV, and their lifetimes, which would smooth peaks and dips, are left out.", "A reflectance is a flat surface's at normal incidence, and the colour is that of its mirror reflection in daylight. They and ε are means over polarisations. The film is free-standing and has that mean ε, and the sunlight is AM1.5G. The sphere is far smaller than the wavelength, and a value for a range is a mean over photon energy.", "The lowest plasmon is taken as the first energy at which ε₁ rises through zero with an ε₂ under 2, or under 5 if that zero is sharp. The strongest peak of energy loss can lie far higher. Over 8 eV ε₁ often grazes zero, so the plasmon can be many eV wide, and another zero could have counted. Its energy hasn't been tested against measurement."], "values": {"unscreened_plasma_energy_of_free_electrons_eV": 3.33, "polarisation_of_plasmon_and_onset": "none, as they are those of the mean ε", "lowest_plasmon_eV": 13.81, "interband_onset_eV": null, "reflectance_percent": {"450 nm": 47, "550 nm": 48, "633 nm": 48, "650 nm": 48}, "permittivity_at_633_nm": {"ε1": 5.7, "ε2": 18}, "interband_ε2": {"0.5 eV": 58, "0.75 eV": 25, "1 eV": 13, "1.25 eV": 15, "1.5 eV": 17, "2 eV": 18, "3 eV": 15, "5 eV": 8.2}, "colour_CIELAB": {"L*": 75, "a*": -1, "b*": 0, "C*": 1}, "sunlight_absorbed_by_an_opaque_piece_percent": 49, "daylight_through_a_10_nm_film_percent": 25, "width_of_hyperbolic_range_eV": 0.0, "absorption_of_a_small_sphere_in_water_um2_per_um3": {"400 to 700 nm": 14, "700 to 1350 nm": 7.1}, "mean_interband_ε2_from_800_to_2500_nm": 22}, "structure": {"cell": {"a": 4.664, "c": 22.715}, "sites": [["Sc", "6c", 0, 0, 0.1206], ["Sc", "6c", 0, 0, 0.3716], ["Ni", "3a", 0, 0, 0], ["Zn", "3b", 0, 0, 0.5], ["Ga", "6c", 0, 0, 0.2474]], "relaxed_in": "r²SCAN", "starting_structure": "a calculated one from the Alexandria database"}, "ground_state": {"method": "r²SCAN", "program": "dft", "energy_above_hull_meV_per_atom": 27, "magnetic_order": "none"}, "notes_on_the_results": {"notes": ["The free electrons' plasma energy is 3.33 eV (3.3 across c and 3.4 along c). The mean ε₁ first rises through zero at 1.07 eV, but with an ε₂ of 13 that is too damped to count as a plasmon. The lowest zero that is sharp, or has little loss, is the plasmon at 13.81 eV.", "Up to 8 eV, the mean ε₂ of the transitions between bands has a local peak of 18 at 2.0 eV. It is already over 1 at 0.3 eV, the lowest energy that is looked at, so no onset is given. A clear window, in which it stays under 1 just above the plasmon, is looked for only where the plasmon lies under 5 eV.", "Between 0.5 and 5 eV, a small sphere of it in water absorbs with its most prominent peak at 1.04 eV, where its cross-section for each volume is 8.2 μm² per μm³ and ε is −1.2 + 13i for the polarisation that absorbs most. By 5 eV that cross-section has risen further, to 64. The sphere's plasmon needs ε₁ near −3.5 and a small ε₂.", "From 3.50 eV to 3.64 eV, ε₁ is negative for one polarisation and positive for another. But to count as hyperbolic it has to be larger in size than ε₂ in both, and no such range is 0.05 eV wide. Within that stretch it comes nearest at 3.62 eV, where ε is −0.28 + 13i across c and 0.32 + 15i along c."]}, "run_times": {"this_property": ["r²SCAN single point with independent-particle optics (8 atoms, 500 k-points, 119 bands, k·p interpolation between the k-points): 54 s on 4 vCPUs (AMD EPYC)."]}}